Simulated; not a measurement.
{"formula": "PbBiO2Cl", "space_group": "Cmcm", "property": "the band gap in LAK, TASK, mTASK or HLE17, semilocal stand-ins for a hybrid", "method": {"name": "a meta-GGA made for gaps, starting from the crystal as relaxed in r²SCAN", "program": "VASP 6.6.1", "settings": {"functional": "mTASK"}, "run_in": "mTASK", "in_general": "Each meta-GGA is self-consistent on the ground state's structure and magnetic order, without spin–orbit coupling. In our tests against measured gaps, mean errors for s–p semiconductors and wide-gap insulators were: TASK +0.1 and −0.5 eV, mTASK +0.4 and +0.5, LAK −0.2 and −2.4, HLE17 −0.3 and −1.7, and r²SCAN −0.6 and −2.5. All were low for oxides with empty d shells, and TASK averaged −0.7 in oxides and fluorides. VASP gives the levels, and our own scripts find the band edges. Any check in GPAW calls Libxc through a wrapper of our own for LAK and HLE17, and makes some of its PAW files afresh.", "caveats": ["With Tl, Pb or Bi, mTASK's gaps lay 1.0 eV over the measured ones on average in our six tests, partly for want of spin–orbit coupling."]}, "notes": ["With Tl, Pb or Bi, mTASK's gaps lay 1.0 eV over the measured ones on average in our six tests, partly for want of spin–orbit coupling."], "values": {"band_gap_in_mTASK_in_eV": 3.65, "excess_of_the_least_direct_gap_over_the_band_gap_in_mTASK_in_eV": 0}, "structure": {"cell": {"a": 5.649, "b": 12.501, "c": 5.592}, "sites": [["Pb", "4c", 0, 0.1064, 0.25], ["Bi", "4c", 0, 0.4118, 0.25], ["O", "8e", 0.2634, 0, 0], ["Cl", "4c", 0, 0.7549, 0.25]], "relaxed_in": "r²SCAN", "starting_structure": "a measured one from the Crystallography Open Database"}, "notes_on_the_results": {"notes": ["Band gap in mTASK, by VASP, on the structure that r²SCAN gave: 3.65 eV, direct, at Γ.", "Band gap in r²SCAN itself, by our DFT code in the ground state: 2.57 eV, indirect, from a point near k = (0.58, 0, 0.42) to Γ. Here k is in the reciprocal axes of the conventional cell."]}, "run_times": {"this_calculation": ["VASP, mTASK ground state and band-edge search (10 atoms, 48 k-points): 3.2 min on 16 vCPUs (AMD EPYC)."]}}